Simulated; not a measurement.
{"formula": "Zn3InGa2", "space_group": "C2/m", "property": "plasma frequency and Fermi velocity", "method": {"name": "r²SCAN", "program": "The DFT code and BoltzTraP2 26.3.1", "known_error": "In our tests on 28 metals, its plasma frequencies missed the measured ones by 13% in the median and were mostly too high, most of all in the magnets Fe and FeSn, at 1.7 and 2.6 times the measured."}, "notes": ["BoltzTraP2 interpolated the bands from 2067 irreducible k-points. The sums over the Fermi surface are at 300 K, without spin–orbit coupling. The plasma frequency is Drude's, unscreened. All electrons are taken to have one mean free path λ, which isn't calculated. Correlations that make electrons heavier are left out."], "values": {"plasma_frequency_eV": 7.26, "rms_fermi_velocity_1e5_m_per_s": 10.8, "resistivity_times_mean_free_path_1e-16_ohm_m2": 10.5, "lowest_plasma_frequency_eV": 6.31, "highest_plasma_frequency_eV": 7.75, "resistivity_times_mean_free_path_along_best_axis_1e-16_ohm_m2": 9.38, "resistivity_times_mean_free_path_along_worst_axis_1e-16_ohm_m2": 13.6}, "structure": {"cell": {"a": 14.935, "b": 4.081, "c": 8.193, "beta": 119.17}, "sites": [["Zn", "4i", 0.0194, 0, 0.3665], ["Zn", "4i", 0.3113, 0, 0.0773], ["Zn", "4i", 0.3203, 0, 0.539], ["In", "4i", 0.1435, 0, 0.1573], ["Ga", "4i", 0.1795, 0, 0.6929], ["Ga", "4i", 0.4967, 0, 0.1557]], "relaxed_in": "r²SCAN", "starting_structure": "a calculated one from the Alexandria database"}, "ground_state": {"method": "r²SCAN", "program": "dft", "energy_above_hull_meV_per_atom": 101, "magnetic_order": "none"}, "notes_on_the_results": {"notes": ["The plasma frequency is 7.75 eV along b, 7.65 at 5° from a and 6.31 at 5° from the normal to the ab plane, with a root mean square of 7.26. On their own k-mesh, these sums have 0.32 states per eV and atom at the Fermi level.", "The resistivity times λ is 9.38 × 10⁻¹⁶ Ω m² along b, 9.61 at 5° from a and 13.6 at 5° from the normal to the ab plane, with a harmonic mean of 10.5."]}, "run_times": {"this_property": ["r²SCAN single point with band energies, 8 runs (12 atoms, 225 k-points): from 14 s (bands at 112 k-points) to 36 s (bands at 1,034 k-points) on 16 vCPUs (AMD EPYC), summing to 3.2 min.", "BoltzTraP2, band interpolation and Boltzmann transport, 4 runs (12 atoms): from 15 s (8 bands, 112 irreducible k-points) to 33 s (9 bands, 2,067 irreducible k-points) on 4 vCPUs (Intel Xeon), summing to 80 s.", "Together these used 57 vCPU-minutes."]}}